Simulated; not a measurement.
{"formula": "Sb", "space_group": "R-3m", "property": "the elastic constants, and the bulk, shear and Young's moduli", "method": {"name": "small strains, starting from the crystal as relaxed in vdW-DF2", "program": "VASP 6.6.1", "run_in": "vdW-DF2", "as_run": ["VASP strained the relaxed crystal, in vdW-DF2."], "by_quantity": ["bulk modulus: vdW-DF2, Hill's mean"], "in_general": "The cell is strained slightly along each independent direction, its atoms are relaxed, and the elastic constants are read from the stresses, in the ground state's own method and magnetic order. The moduli are Hill's means for a dense polycrystal at 0 K. They say how a perfect crystal gives at first, and nothing of when it yields or breaks. Our DFT code, VASP or ABINIT gives the forces and stresses, and our own scripts fit the constants to them. Outside our DFT code they also relax the atoms, and they correct VASP's stress for its cutoff."}, "notes": ["VASP strained the relaxed crystal, in vdW-DF2."], "caution": "Some of these results are doubtful; see the notes after them.", "values": {"bulk_modulus_in_GPa": 20, "shear_modulus_in_GPa": 11, "Young's_modulus_in_GPa": 28}, "structure": {"cell": {"a": 4.47, "c": 13.283}, "sites": [["Sb", "6c", 0, 0, 0.2249]], "relaxed_in": "vdW-DF2", "starting_structure": "a measured one from the Crystallography Open Database"}, "notes_on_the_results": {"notes": ["Elastic constants in GPa (atoms relaxed under strains of about 1%, x along a and y in the plane of a and b): C₁₁ = 59.4, C₁₂ = 19.6, C₁₃ = 14.8, C₃₃ = 14.9, C₄₄ = 10.6, C₁₄ = −7.3.", "A polycrystal, by Hill's mean: bulk modulus 20.3 GPa, shear modulus 11.1 GPa, Young's modulus 28.2 GPa, Poisson's ratio 0.27. The crystal is so anisotropic that the mean is only a rough guide, since Reuss's and Voigt's bounds put the bulk modulus between 14.9 and 25.8 GPa and the shear modulus between 8.4 and 13.9 GPa."]}, "run_times": {"this_calculation": ["The learned potential PET-OMat, finite-difference Hessian to precondition DFT's relaxation, 4 runs (2 atoms): 7 to 8 s each on 4 vCPUs (Intel Xeon), summing to 31 s.", "VASP, vdW-DF2 relaxation in a fixed cell for the elastic constants, 4 runs (2 atoms, 18×18×18 k-mesh): from 7.7 min to 9.3 min (both of those: 2 steps) on 16 vCPUs (AMD EPYC), summing to 35 min.", "Together these used 9.3 vCPU-hours."]}}